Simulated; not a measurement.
{"formula": "InGeAsS", "space_group": "P3m1", "property": "piezoelectric response", "method": {"name": "r²SCAN+rVV10, from the Berry phases and stresses of strained cells, the Born charges and the vibrations at Γ, at 0 K, with the response to a field in r²SCAN", "program": "dft", "known_error": "In our tests of r²SCAN on three crystals like wurtzite, d₃₃ was 2 to 20% from the measured one, and a soft crystal's coefficients, or those whose electrons' and atoms' parts largely cancel, can be much further off."}, "notes": ["The coefficients are the independent ones of one domain, in Voigt's notation, with x along a and y in the plane of a and b. e is for a held strain, and d for a free crystal. Both change sign in the inverted crystal."], "caution": "The crystal's structure or ground state is in some doubt; see the notes after the results.", "structure": {"cell": {"a": 3.823, "c": 7.975}, "sites": [["In", "1a", 0, 0, 0], ["Ge", "1a", 0, 0, 0.329], ["As", "1b", "1/3", "2/3", 0.468], ["S", "1c", "2/3", "1/3", 0.8502]], "relaxed_in": "r²SCAN+rVV10", "starting_structure": "a calculated one from the Alexandria database"}, "values": {"largest_longitudinal_e_C_per_m2": 0.2, "largest_longitudinal_d_pC_per_N": 8.3, "largest_shear_d_pC_per_N": 6.8, "size_of_hydrostatic_d_pC_per_N": 6.4, "largest_longitudinal_g_mV_m_per_N": 109, "largest_thickness_coupling_k2_percent": 1.9, "largest_shear_thickness_coupling_k2_percent": 1.3, "largest_clamped_film_e31f_C_per_m2": 0.11, "largest_harvesting_figure_GPa": 0.17, "e_C_per_m2": {"e15": -0.03, "e22": -0.01, "e31": 0.0, "e33": -0.2}, "d_pC_per_N": {"d15": -2.6, "d22": 0.1, "d31": 1.0, "d33": -8.3}, "elastic_constants_GPa": {"C11": 106, "C12": 26.3, "C13": 15.4, "C33": 27.4, "C44": 12.4, "C14": -7.4}}, "ground_state": {"method": "r²SCAN+rVV10", "program": "dft", "energy_above_hull_meV_per_atom": 56, "magnetic_order": "none"}, "notes_on_the_results": {"notes": ["The longitudinal e is largest in size along c, at −0.20 C/m². Of that, +0.02 comes from the electrons with the atoms held, and −0.22 from the atoms' shifts.", "A plate's most nearly longitudinal thickness vibration has a coupling k² of up to 1.9%, with the plate's normal along c. Along it, the static permittivity with the cell held is 8.4, and the stiffness against stretching is 27 GPa. A shear thickness vibration's k² is up to 1.3%, with the normal along (x, y, z) = (0.00, 0.44, 0.90). Its motion is along (x, y, z) = (0.00, −0.54, 0.84), with an e of 0.13 C/m² in size and a stiffness at zero field of 16.7 GPa. The static permittivity along that normal is 9.1.", "In a film that its substrate holds in the plane, the transverse coefficient e₃₁,f, which is the charge on its faces for a stretch in the plane, is up to 0.11 C/m² in size, with the film's normal along (x, y, z) = (0.00, 0.08, 1.00). With that normal, e₃₁,f is +0.11 C/m² for a stretch along (x, y, z) = (1.00, 0.00, 0.00), against +0.10 for one across that. Of the +0.11, +0.23 comes from the electrons with the atoms held, and −0.12 from the atoms' shifts, which follow the vibration at 298 cm⁻¹ (37% Ge, 28% S, 20% In and 15% As, by kinetic energy). The harvesting figure e₃₁,f²/ε is up to 0.17 GPa, with the normal along (x, y, z) = (0.00, 0.07, 1.00), where the film's relative permittivity is 8.6.", "In size, the largest longitudinal d is 8.3 pC/N, along c. The largest voltage coefficient g of a plate with electrodes on its faces, which is d over the free crystal's permittivity, both along its normal, is 109 mV m/N, along c. The largest shear coefficient of any cut is 6.8 pC/N in size, with the field along (x, y, z) = (0.00, 0.63, 0.77), and the shear in a plane that contains the field. The hydrostatic coefficient, which is the polarisation that an equal pressure on all sides gives, is 6.4 pC/N in size. For a field along the polar axis, in whichever sense gives the larger result, the least of the three principal strain coefficients is −1.0 pC/N.", "The remaining notes are on the crystal's structure and ground state.", "At its size, the gap in r²SCAN+rVV10 is typically 20 to 40% too narrow, by our tests, and can be under half the real one."]}, "run_times": {"this_property": ["r²SCAN+rVV10 finite-difference Γ-point phonons with their ground state (4 atoms, 243 k-points): 17 s on 16 vCPUs (Intel Xeon).", "r²SCAN DFPT permittivity and Born charges with their ground state (4 atoms, 243 k-points, 486-point k-mesh for the density and further k-points of its own for the field's response): 93 s on 4 vCPUs (AMD EPYC).", "r²SCAN+rVV10 single point with Berry-phase polarisation, 5 runs (4 atoms, 864 k-points): 19 to 43 s each on 4 vCPUs (Intel Xeon), summing to 3.0 min.", "Together these used 23 vCPU-minutes."]}}